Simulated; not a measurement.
{"formula": "Li2O", "space_group": "Fm-3m", "property": "relaxed structure and ground state", "method": {"name": "revPBE", "program": "dft", "in_general": "The crystal is relaxed with density functional theory in a plane-wave PAW code, using revPBE, a GGA functional, with spin. DFT starts from a learned potential's guess (PET-MAD or PET-OMat) where that lies near the starting structure, and from the starting structure too where the guess goes far. A few collinear magnetic orders are tried wherever a moment survives, and the relaxation keeps the starting symmetry unless such an order lowers it. All this is at 0 K, for perfectly ordered crystals, without zero-point energy, spin–orbit coupling, a Hubbard U or long-range dispersion forces."}, "structure": {"cell": {"a": 4.685}, "sites": [["Li", "8c", 0.25, 0.25, 0.25], ["O", "4a", 0, 0, 0]], "relaxed_in": "revPBE", "starting_structure": "a measured one from the Crystallography Open Database", "before_relaxation": {"space_group": "Fm-3m", "cell": {"a": 4.614}, "sites": [["Li", "8c", 0.25, 0.25, 0.25], ["O", "4a", 0, 0, 0]]}}, "values": {"volume_Å3_per_atom": 8.57, "density_g_per_cm3": 1.93, "formation_energy_eV_per_atom": -1.72, "band_gap_eV": 5.01, "least_direct_gap_eV": 5.03, "magnetic_order": "none"}, "measured": ["Measured at an unlisted temperature: a = 4.614 Å (David et al., Journal of the American Chemical Society, 2007; COD 4121514). The relaxed volume is 4.7% larger."], "notes_on_the_results": {"notes": ["Relaxed Li₂O: space group Fm-3m, 3 atoms in the primitive cell, 8.57 Å³ per atom, 1.93 g/cm³", "Neighbours: Li has 4 O at 2.03 Å [LiO₄ tetrahedron]. O has 8 Li at 2.03 Å [OLi₈ cube]. The shortest Li–Li distance is 2.34 Å.", "Formation energy: −1.720 eV per atom, from bcc Li (space group Im-3m) and O₂ molecules.", "Magnetism: no moments survive from a start with parallel spins.", "Band gap (revPBE): 5.01 eV, indirect, from Γ to X. The least direct gap is 5.03 eV, at Γ."]}, "run_times": {"this_calculation": ["revPBE single point, 2 runs (3 atoms): 2 s (7×7×7 k-mesh, spin-polarised) and 2 s (11×11×11 k-mesh) on 4 vCPUs (Intel Xeon).", "revPBE relaxation (3 atoms, 7×7×7 k-mesh, 7 steps): 5 s on 4 vCPUs (Intel Xeon).", "revPBE single point with band energies, 2 runs (3 atoms, 7×7×7 k-mesh): 1 s (bands at 6 k-points) and 2 s (bands at 83 k-points) on 4 vCPUs (Intel Xeon).", "Together these used 48 vCPU-seconds."]}}